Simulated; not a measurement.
{"formula": "Ag2SnTe2S", "space_group": "Cmc2_1", "property": "point defect", "of": {"defect": "Te vacancy"}, "method": {"name": "DD-RSH-CAM supercell at one k-point, with the atoms held where r²SCAN+rVV10 left them after a search in PBEsol, and corrected for its size", "program": "VASP 6.6.1, with our DFT code for the band gap and the permittivities, and pydefect 0.10.1 for the correction", "known_error": "Seven anion vacancies' levels were 0.2 eV from measured ones on average."}, "notes": ["Those differ slightly, which adds to the error of any difference between the runs, and can by itself fail a check.", "The remaining notes are on the crystal's structure and ground state.", "r²SCAN+rVV10 puts Cu's and Ag's filled d levels too high, so such a compound's gap is typically 0.6 to 1.1 eV too narrow, and can close."], "caution": "Some of these results are doubtful; see the notes after them.", "values": {"host_band_gap_eV": 0.7, "stable_charges": [0], "further_charges_may_be_stable": true, "transition_levels": []}, "structure": {"cell": {"a": 13.343, "b": 7.507, "c": 7.085}, "sites": [["Ag", "8b", 0.1448, 0.1743, 0], ["Sn", "4a", 0, 0.3425, 0.4975], ["Te", "8b", 0.1694, 0.1762, 0.6142], ["S", "4a", 0, 0.3503, 0.1368]], "relaxed_in": "r²SCAN+rVV10", "starting_structure": "a calculated one from the Alexandria database"}, "ground_state": {"method": "r²SCAN+rVV10", "program": "our DFT code", "energy_above_hull_meV_per_atom": 72, "magnetic_order": "none"}, "notes_on_the_results": {"notes": ["Charges from +2 to 0 were calculated, in a supercell of 48 atoms whose images lie 10.3 Å apart. There, at one mean-value k-point, away from Γ, VASP relaxed six defect structures with PBEsol, and then, with r²SCAN+rVV10, the best at each charge that the defect held. A relaxation stops, often at its first step in the second functional, once it is predicted to gain under 4 meV more in the first or 8 meV in the second, and that gain is counted. One that runs out of steps may have up to 50 meV left. The size correction (after Kumagai and Oba) uses a static permittivity of 12.3 to 13.9 by axis, from our DFT code's perturbation theory with r²SCAN. That functional gives this crystal a direct gap of only 0.28 eV, so the permittivity is a rough one, from a coarse k-mesh that avoids the points of high symmetry.", "VASP then ran DD-RSH-CAM on one of the defect's structures and on the perfect cell, with the atoms held. Those are the states that were stable in r²SCAN or might become so, and the hybrid hasn't tested any other charge. The valence-band top is the perfect cell's highest level, moved by r²SCAN's step from its k-point to the true top, and the gap of 0.7 eV is DD-RSH-CAM's by our DFT code. These values leave out spin–orbit coupling, which narrows the ground state's gap by 0.04 eV. DD-RSH-CAM's share of exact exchange falls from 100% at short range to 8% at long range, which is the inverse of the crystal's electronic permittivity, and is half way between at 0.4 Å.", "The defect is neutral at every Fermi level, with no level found in the gap. No positive state was found to be stable in the gap. No negative state was found to be stable in the gap.", "Counting from the valence-band top, the study from r²SCAN+rVV10's energies, in HSE06's gap of 0.6 eV, has no level in the gap.", "At a charge of 0, its nearest Sn (at first 2.71 Å away) moves about 0.6 Å inwards, and its 3 nearest Ag (at first 2.75 to 2.84 Å away) move about 0.65 Å outwards.", "No run was made at a negative charge, since the search stops where PBEsol shows no level of the defect's own for more electrons, so such a state isn't ruled out."]}, "run_times": {"this_property": ["Our DFT code, r²SCAN DFPT permittivity and Born charges with their ground state (12 atoms, 120 k-points, further k-points of its own for the field's response): 3.5 min on 16 vCPUs (AMD EPYC).", "Our DFT code, RPA@r²SCAN dielectric matrix at one q-point with its ground state (12 atoms, 2 k-points, 1,480 empty bands, 150 eV screening cutoff): 47 s on 16 vCPUs (AMD EPYC).", "Our DFT code, DD-RSH-CAM single point, 2 runs (12 atoms, 48 k-points): 3.8 to 4.0 min each on 16 vCPUs (AMD EPYC).", "Our DFT code, DD-RSH-CAM's screened stand-in single point with band energies, 2 runs (12 atoms, 48 k-points): 4.9 min (bands at 3 k-points) and 5.5 min (bands at 4 k-points) on 16 vCPUs (AMD EPYC).", "Our DFT code, r²SCAN single point, 2 runs (12 atoms): 15 s (36 k-points) and 29 s (120 k-points) on 4 vCPUs (AMD EPYC).", "Our DFT code, r²SCAN single point with band energies (12 atoms, 72 k-points, bands at 85 k-points): 23 s on 16 vCPUs (AMD EPYC).", "Our DFT code, r²SCAN single point with band energies, 2 runs (12 atoms, 72 k-points): 23 s (bands at 4 k-points) and 27 s (bands at 12 k-points) on 4 vCPUs (AMD EPYC).", "Our DFT code, HSE06 single point with band energies, 2 runs (12 atoms, 48 k-points): 3.9 min (bands at 3 k-points) and 4.5 min (bands at 4 k-points) on 16 vCPUs (AMD EPYC).", "Our DFT code, HSE06 single point (12 atoms, 48 k-points): 3.8 min on 16 vCPUs (AMD EPYC).", "Our DFT code, r²SCAN single point with band energies (12 atoms, 64 k-points, bands at 4 k-points): 20 s on 4 vCPUs (AMD EPYC).", "Our DFT code, r²SCAN DFPT permittivity and Born charges with their ground state (12 atoms, 3×3×3 k-mesh): 4.3 min on 16 vCPUs (AMD EPYC).", "Our DFT code, r²SCAN DFPT Γ-point phonons with their ground state (12 atoms, 3×3×3 k-mesh): 34 min on 16 vCPUs (AMD EPYC).", "pydefect, finite-size charge corrections, 3 runs: 2 s each on 4 vCPUs, summing to 6 s.", "Its runs, timed or not, include those on the perfect crystal, and the semilocal search for the defect's structures."]}}